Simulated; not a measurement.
{"formula": "BN", "space_group": "F-43m", "property": "core-level shift in X-ray photoemission", "of": {"line": "N 1s", "reference": "TiN, in space group 225"}, "method": {"name": "r²SCAN without spin–orbit coupling, with a core electron taken out of one atom in a supercell of 128 atoms, and the valence electrons relaxed (ΔSCF). Our own script subtracts the reference crystal's result", "program": "VASP 6.6.1, with our DFT code and pydefect 0.10.1 for a charged supercell's images", "known_error": "In our tests on 31 lines of mostly covalent crystals with a gap and no oxygen or halogen, it missed the measured shifts by 0.3 eV on average, usually too high, and by about 0.9 in diamond, AlN and ZnS, while in ionic oxides most shifts were about 1 eV too high."}, "notes": ["The hole leaves the supercell charged. The screening part includes a correction of +0.51 eV for its periodic images, with the electrons' permittivity of 4.5 that our DFT code gives in r²SCAN.", "Counted from the valence band's top, as the known error's measurements of such crystals are too, a shift tells as much of that top as of the atom's charge. Counted from the Fermi level, as most spectra are, the line would lie higher by up to that top's real distance from the conduction band. The top is r²SCAN's, whose error differs between kinds of state, so a small shift between two crystals with unlike tops may be the functional's.", "A positive shift is a higher binding energy than the reference's. The initial-state part is from the level's depth in the ground state, and the screening part is positive where the hole is screened less well than in the reference. Satellites, vibrations and surfaces are left out.", "The level's depth is from the crystal's own cell, and the screening part from two runs of the supercell with the same settings, with the hole and without. There the hole's atom is a species of its own, and the others may have softer PAW files.", "The reference was calculated at its measured structure.", "The remaining notes are on the crystal's structure and ground state.", "The measured crystal that matches it was made under high pressure, and may be only metastable at normal pressure.", "A real form can lie above another if it is made at high pressure or temperature. DFT can also misrank two forms, as r²SCAN puts rutile above anatase, and hcp Co above bcc.", "The gap in r²SCAN is typically 20 to 30% too narrow, by our tests."], "structure": {"cell": {"a": 3.61}, "sites": [["B", "4a", 0, 0, 0], ["N", "4c", 0.25, 0.25, 0.25]], "relaxed_in": "r²SCAN", "starting_structure": "a measured one from the Crystallography Open Database"}, "values": {"binding_energy_from_the_valence_band_top_eV": 396.95, "binding_energy_shift_eV": -0.22, "initial_state_part_eV": -2.31, "screening_part_eV": 2.09, "counted_from": "the valence band's top", "reference_counted_from": "the Fermi level"}, "ground_state": {"method": "r²SCAN", "program": "our DFT code", "energy_above_hull_meV_per_atom": 59, "magnetic_order": "none"}, "notes_on_the_results": {"notes": ["The remaining notes are on the crystal's structure and ground state.", "The crystal lies 59 meV per atom above another structure of this formula, a measured one (COD 9008997) in space group P6_3/mmc, whose strongest bonds, judged by their lengths, form layers."]}, "run_times": {"this_property": ["Our DFT code, r²SCAN DFPT permittivity and Born charges with their ground state (2 atoms, 9×9×9 k-mesh, 9×9×9 k-mesh for the density and further k-points of its own for the field's response): 4 s on 4 vCPUs (AMD EPYC).", "pydefect, image-charge correction: 1 s on 4 vCPUs (AMD EPYC).", "Its runs, timed or not, include those on its reference."]}}